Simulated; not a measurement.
{"formula": "CoNb4S8", "space_group": "P6_3/mmc", "property": "surface energy and work function", "of": {"face": "(1 0 -1 1)", "terminations": ["2 S, with Co at 0.24 Å, 2 S at 0.48 Å, 2 S at 1.35 Å and 4 Nb at 1.58 Å beneath it as cut", "2 S, with 4 Nb at 0.23 Å beneath it as cut"]}, "method": {"name": "r²SCAN on a slab", "program": "dft", "known_error": "In our r²SCAN tests on four faces of Fe and Ni, work functions were 0.25 to 1.0 eV too low, and Fe's mean surface energy matched measurement; other magnets' are untested."}, "notes": ["The slab was started in the crystal's magnetic order, and no other was tried at the face.", "The surface stress is rough: in our test on one face of a metal, it went from 0.8 to 1.9 N/m with the mesh and the thickness.", "The moments are sizes, for each element's outermost atoms, however deep those lie. Each is within a sphere whose radius is about 0.4 of its atom's shortest bond, so a change in that bond at the face changes the value by that alone.", "The cut breaks 11.2 Nb–S (2.47 to 2.51 Å), 9.0 Nb–Nb (3.35 to 3.49 Å), 1.1 Co–Nb (2.99 Å) and 1.1 Co–S (2.41 Å) bonds per nm², for the two new faces together.", "The slab's two sides differ, so its energy and stress are their means, and any pair of numbers is in the order of the terminations.", "The slab is bare and stoichiometric. A learned potential (PET-OMat) chose its cut and starting positions, from which r²SCAN relaxed it, with its middle held. A reconstruction may have been missed, and no other thickness was tried.", "The remaining notes are on the crystal's structure and ground state.", "Without a U, r²SCAN can turn an insulating sulfide or selenide with moments into a metal, as r²SCAN did GaV₄S₈ in our tests, though most such metals had no gap in HSE06 either.", "r²SCAN can give a metal moments that are too large, or that the real one lacks, and can choose the wrong order."], "caution": "Some of these results are doubtful; see the notes after them.", "structure": {"cell": {"a": 6.693, "c": 11.975}, "sites": [["Co", "2a", 0, 0, 0], ["Nb", "2b", 0, 0, 0.25], ["Nb", "6h", 0.4929, 0.9858, 0.25], ["S", "4f", "1/3", "2/3", 0.1166], ["S", "12k", 0.1667, 0.3334, 0.621]], "relaxed_in": "r²SCAN", "starting_structure": "a calculated one from the Materials Project", "slab": {"atoms": 52, "thickness_A": 10.4, "surface_cell": {"a": 6.69, "b": 13.72, "gamma": 75.9}}}, "values": {"mean_surface_energy_J_per_m2": 1.22, "work_function_eV": [5.76, 4.39], "mean_tensile_surface_stress_averaged_over_directions_N_per_m": 0.7, "outer_atoms_move_out_from_slab_middle_A": [{"S": -0.03}, {"S": 1.05}], "moment_within_spheres_of_topmost_atoms_μB": [{"Co": 2.27}, {"Co": 1.74}], "their_moment_within_spheres_in_the_crystal_μB": [{"Co": 2.04}, {"Co": 2.04}]}, "ground_state": {"method": "r²SCAN", "program": "dft", "energy_above_hull_meV_per_atom": 0, "magnetic_order": "antiferromagnetic"}, "notes_on_the_results": {"notes": ["Relaxing moves S atoms by up to 1.5 Å, so the values are of a face that has rearranged, and may no longer end as it was cut.", "Another cut of this face gives 1.01 J/m², as the mean of its two sides."]}, "run_times": {"this_property": ["The learned potential PET-OMat, first guess at the structure, which DFT may not use (26 atoms): 10 s on 4 vCPUs (AMD EPYC).", "The learned potential PET-OMat, screening and relaxations of candidate slabs, 4 runs: from 77 s (at most 96 atoms, 1 face) to 8.2 min (at most 155 atoms, 9 faces) on 16 vCPUs (AMD EPYC), summing to 12 min.", "r²SCAN relaxation in a fixed cell, 5 runs (spin-polarised, cell with vacuum): from 45 s (26 atoms, 36 k-points, 4 steps) to 12 min (52 atoms, 18 k-points, 13 steps) on 16 vCPUs (AMD EPYC), summing to 28 min.", "r²SCAN single point, 9 runs (spin-polarised): from 41 s (26 atoms, 81 k-points, cell with vacuum) to 8.3 min (52 atoms, 36 k-points, cell with vacuum) on 16 vCPUs (AMD EPYC), summing to 30 min.", "Together these used 19 vCPU-hours.", "These runs were for 5 cuts of its faces together."]}}